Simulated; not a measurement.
{"material": "amorphous SiO₂/largely crystalline HfO₂ with an oxide layer of Mg, at 3.6×10¹⁴ cations/cm²", "family": "thinner and thicker dipole layers between amorphous silica and largely crystalline hafnia", "design": {"dopant": "Mg", "codopant": null, "share": 50, "cations": 4}, "added_cations_1e14_per_cm2": {"Mg": 3.63}, "method": "Learned potentials made this structure. NEP89 quenched the two films, and PET-MAD relaxed them, and then, with every mass set to 25 u, melted the middle of the stack at 5000 K, held it at 3200 K for 4.5 ps, cooled it to 1400 K in 9 ps and then to 100 K, and relaxed it. r²SCAN at 500 eV (PAW, Γ point, dipole correction) then relaxed it for up to 12 steps, towards 0.12 eV/Å. Atoms tagged 0 stayed where the potentials put them, and those tagged 2 moved as one body. The undoped stacks' and crystalline oxides' values were calculated beforehand in the DFT code, with the same PAW files. A threshold shift is the vacuum step of a blank, which is the same stack with a layer of HfO₂, less this stack's. The blank's layer has as many cations as this one. What HSE06 adds to the blank is taken from a blank with eight. No cell was tested for whether bonds still join the silica to the hafnia.", "check_against_measurements": "At this dose the method failed its check. With La, Al and Y, mean shifts from the blank were 0.165 V off, where predicting no shift gives 0.166, though the three came out in the measured order. From the stack with no layer, which wasn't the check's zero, they were 0.05 V off. The measured values were interpolated or scaled from other doses, and the other elements and quantities are unchecked at this one. Measured with Mg alone, in other stacks: −0.2 V (Ritzenthaler et al., ICICDT 2015) and −0.5 V (Sato et al., VLSI Symposium 2008), both at unknown doses.", "limits": "There is no silicon channel, gate metal or fixed charge, and the layer was put at the interface by hand. The potentials have no explicit long-range electrostatics. PET-MAD's energies favour large dipoles more than r²SCAN's do, so it probably exaggerates differences between layers. The slab's free faces can set its gap. The melt's height is fixed by an assumed volume for each oxide, which the added thickness mostly repeats.", "note": "This is one small glass. Its step scatters from glass to glass by 0.6 to 1.2 V, depending on the layer, so only the mean of many is a prediction. A state's shares are as the DFT code divides it among the atoms, and another division would give other shares.", "zero_of_the_shifts": "The blank only adds HfO₂ to HfO₂, which should shift nothing, yet its vacuum step lies 0.21 ± 0.05 V from that of the stack with no layer, for an unknown cause. So the zero of these shifts is unsure by about that much, and those from the blank were mostly more negative than the measured ones.", "threshold_shift_of_all_cells_V": {"mean": -0.235, "standard_error": 0.078, "cells": 127, "mean_from_the_stack_with_no_layer": -0.021}, "r2SCAN": {"vacuum_step_hafnia_less_silica_eV": -0.733, "slab_gap_eV": 4.176, "highest_filled_state_shares": {"O": 0.95, "Si": 0.0, "Hf": 0.05, "Mg": 0.0}, "lowest_empty_state_shares": {"O": 0.42, "Si": 0.02, "Hf": 0.55, "Mg": 0.01}, "threshold_shift_V": -0.58, "largest_force_left_eV_per_angstrom": 0.483, "dopants": {"Mg": {"effective_coordination_number": 4.1, "oxygen_bond_angstrom": 2.011, "share_of_its_oxygens_on_Si": 0.57, "share_of_its_oxygens_on_Hf": 0.57}}, "Si_O_Si_bridges": 42, "oxygens_on_one_Si": 12, "O_O_bonds": 0}, "structure_from_the_learned_potentials": {"cell_angstrom": [10.5, 10.5, 27.0], "elements": "O Si O Si O O O Si Si Si Si O O O O O O O Si O O O O O O O O Si Si O O O Si Si Si Si O O O O O Si O Si Si O O Si O O O Si Si Si O O Si O O O O O O O O O O Si Si O O Si O O O O Hf O Hf O Hf O O O O O O O Hf O O O O Hf O Hf Hf Hf Hf Hf O O O O O O O O Hf Hf O O O O O O O O Hf Hf O O Hf O Hf O O Hf O Hf O Hf O O Hf O Hf O Hf Hf O Hf O O Mg Mg O O Mg Mg O O", "tags": "11100011011101111000110011011101001011001111000111100000000100000100000112211211111112122112122122112222121111211122211212222222211211212212112211111111", "positions_angstrom": [[8.917, 4.349, 11.976], [4.843, 8.681, 10.791], [6.305, 2.691, 9.554], [8.991, 2.382, 6.247], [5.299, 9.043, 7.146], [9.316, 6.219, 5.161], [3.23, 8.421, 11.396], [8.915, 6.637, 15.491], [4.609, 7.704, 7.729], [1.163, 1.504, 12.828], [8.746, 0.729, 11.578], [1.808, 10.271, 10.058], [9.418, 9.768, 7.509], [7.519, 1.392, 12.402], [7.051, 5.312, 9.605], [3.212, 4.645, 12.113], [4.49, 4.93, 9.515], [3.86, 3.095, 8.035], [1.38, 1.75, 6.606], [6.755, 5.609, 5.154], [1.327, 2.814, 11.918], [4.706, 7.886, 9.352], [10.026, 8.776, 5.16], [5.055, 3.831, 5.895], [8.709, 9.604, 11.542], [8.541, 1.266, 10.03], [8.08, 2.36, 7.601], [1.863, 4.201, 11.319], [9.73, 5.507, 11.316], [9.243, 7.019, 11.784], [10.437, 7.407, 7.359], [10.149, 1.038, 12.398], [5.292, 5.45, 5.827], [2.692, 6.386, 6.178], [2.692, 0.962, 9.324], [8.342, 5.941, 8.787], [5.824, 3.938, 11.66], [9.625, 5.545, 9.67], [0.071, 2.704, 6.52], [8.96, 0.892, 5.543], [1.997, 4.29, 9.693], [1.998, 9.504, 11.45], [0.823, 5.405, 11.659], [9.81, 8.446, 11.32], [9.948, 10.167, 6.01], [8.339, 5.241, 7.346], [8.464, 3.611, 5.328], [7.427, 1.633, 8.887], [9.894, 5.364, 15.503], [0.728, 8.719, 12.06], [5.336, 10.159, 10.971], [4.161, 2.634, 6.512], [5.199, 0.071, 7.661], [8.218, 5.172, 5.727], [0.951, 0.298, 6.008], [2.693, 2.35, 5.841], [10.4, 7.28, 5.728], [2.547, 5.174, 7.271], [3.906, 0.121, 8.64], [10.297, 8.532, 9.773], [8.208, 7.57, 8.628], [5.4, 6.366, 7.194], [3.919, 6.022, 5.144], [6.625, 0.3, 8.369], [1.715, 1.569, 8.169], [3.31, 1.95, 10.388], [4.995, 1.237, 6.535], [9.597, 8.398, 8.358], [3.162, 4.442, 8.599], [3.12, 7.67, 7.072], [1.366, 6.71, 5.326], [5.912, 4.261, 10.025], [4.592, 1.812, 13.215], [1.767, 9.749, 21.852], [1.768, 6.251, 21.856], [6.478, 3.568, 14.294], [10.425, 4.632, 17.319], [1.766, 2.748, 21.852], [5.946, 7.884, 13.905], [8.236, 6.653, 17.059], [0.43, 0.997, 17.519], [0.157, 6.374, 18.204], [7.399, 9.258, 14.048], [7.501, 4.129, 16.844], [10.104, 0.628, 15.803], [4.172, 4.501, 19.843], [9.635, 8.1, 15.58], [9.422, 4.507, 19.841], [2.918, 8.0, 21.428], [0.383, 9.599, 18.201], [7.184, 1.093, 15.461], [9.426, 7.999, 19.843], [4.802, 4.469, 16.145], [2.915, 0.999, 21.425], [6.693, 1.002, 20.039], [3.454, 0.499, 14.542], [0.332, 9.749, 20.323], [5.583, 6.251, 20.327], [3.544, 4.894, 17.733], [4.262, 8.176, 17.414], [9.419, 1.006, 19.84], [1.447, 4.501, 20.038], [9.458, 9.753, 21.791], [9.456, 2.753, 21.792], [4.766, 9.587, 13.891], [9.46, 6.251, 21.798], [4.513, 1.617, 15.798], [8.169, 9.489, 17.398], [9.538, 8.127, 17.82], [6.291, 2.722, 16.213], [6.697, 4.502, 20.036], [2.286, 1.464, 17.474], [10.356, 2.783, 18.146], [5.424, 7.605, 15.886], [4.168, 1.0, 19.842], [7.019, 6.25, 21.855], [4.209, 9.752, 21.8], [2.246, 0.199, 12.552], [4.122, 0.885, 17.699], [8.164, 1.001, 21.424], [3.425, 9.753, 16.349], [4.209, 6.248, 21.796], [8.168, 8.0, 21.426], [1.452, 8.0, 20.036], [2.915, 4.498, 21.426], [7.016, 2.753, 21.853], [6.699, 7.999, 20.038], [5.579, 2.752, 20.326], [7.018, 9.749, 21.853], [8.481, 10.055, 15.585], [5.352, 2.519, 18.079], [5.58, 9.75, 20.327], [1.815, 4.303, 17.056], [5.244, 9.761, 18.233], [0.33, 2.751, 20.323], [5.429, 6.253, 18.152], [8.166, 4.501, 21.426], [1.444, 1.0, 20.036], [6.43, 5.795, 16.496], [0.332, 6.252, 20.327], [2.945, 6.708, 17.528], [4.745, 4.008, 13.469], [4.174, 8.006, 19.845], [4.206, 2.75, 21.795], [4.946, 1.532, 11.231], [3.835, 6.511, 12.063], [5.531, 7.63, 11.834], [7.518, 6.503, 14.657], [7.578, 3.351, 12.706], [6.303, 0.458, 13.661], [1.737, 1.689, 14.319], [4.838, 5.997, 13.686]]}, "structure_after_r2SCAN": {"cell_angstrom": [10.5, 10.5, 27.0], "elements": "O Si O Si O O O Si Si Si Si O O O O O O O Si O O O O O O O O Si Si O O O Si Si Si Si O O O O O Si O Si Si O O Si O O O Si Si Si O O Si O O O O O O O O O O Si Si O O Si O O O O Hf O Hf O Hf O O O O O O O Hf O O O O Hf O Hf Hf Hf Hf Hf O O O O O O O O Hf Hf O O O O O O O O Hf Hf O O Hf O Hf O O Hf O Hf O Hf O O Hf O Hf O Hf Hf O Hf O O Mg Mg O O Mg Mg O O", "tags": "11100011011101111000110011011101001011001111000111100000000100000100000112211211111112122112122122112222121111211122211212222222211211212212112211111111", "positions_angstrom": [[8.734, 4.44, 12.032], [4.726, 8.74, 10.8], [6.284, 2.685, 9.487], [8.991, 2.382, 6.247], [5.299, 9.043, 7.146], [9.316, 6.219, 5.161], [3.162, 8.584, 11.355], [8.646, 6.717, 15.367], [4.609, 7.704, 7.729], [1.006, 1.622, 12.764], [8.635, 0.804, 11.58], [1.71, 10.346, 10.042], [9.418, 9.768, 7.509], [7.37, 1.481, 12.341], [7.022, 5.325, 9.539], [3.107, 4.535, 12.184], [4.494, 4.966, 9.507], [3.86, 3.095, 8.035], [1.38, 1.75, 6.606], [6.755, 5.609, 5.154], [1.135, 2.813, 11.7], [4.642, 7.893, 9.347], [10.026, 8.776, 5.16], [5.055, 3.831, 5.895], [8.641, 9.676, 11.516], [8.524, 1.324, 10.02], [8.08, 2.36, 7.601], [1.77, 4.238, 11.321], [9.624, 5.539, 11.366], [9.161, 7.076, 11.775], [10.437, 7.407, 7.359], [9.981, 1.122, 12.466], [5.292, 5.45, 5.827], [2.692, 6.386, 6.178], [2.679, 0.964, 9.324], [8.342, 5.941, 8.787], [5.72, 4.08, 11.571], [9.585, 5.533, 9.708], [0.071, 2.704, 6.52], [8.96, 0.892, 5.543], [2.01, 4.404, 9.707], [1.908, 9.577, 11.438], [0.708, 5.396, 11.708], [9.736, 8.504, 11.322], [9.948, 10.167, 6.01], [8.339, 5.241, 7.346], [8.464, 3.611, 5.328], [7.422, 1.628, 8.87], [9.621, 5.441, 15.403], [0.642, 8.794, 12.063], [5.324, 10.197, 11.024], [4.161, 2.634, 6.512], [5.199, 0.071, 7.661], [8.218, 5.172, 5.727], [0.951, 0.298, 6.008], [2.693, 2.35, 5.841], [10.4, 7.28, 5.728], [2.547, 5.174, 7.271], [3.906, 0.121, 8.64], [10.262, 8.554, 9.781], [8.208, 7.57, 8.628], [5.4, 6.366, 7.194], [3.919, 6.022, 5.144], [6.625, 0.3, 8.369], [1.715, 1.569, 8.169], [3.288, 1.986, 10.349], [4.995, 1.237, 6.535], [9.597, 8.398, 8.358], [3.162, 4.442, 8.599], [3.12, 7.67, 7.072], [1.366, 6.71, 5.326], [5.947, 4.228, 9.971], [4.487, 1.834, 13.16], [1.333, 9.89, 21.721], [1.334, 6.392, 21.726], [6.188, 3.599, 14.323], [10.089, 4.76, 17.223], [1.331, 2.889, 21.722], [5.704, 7.914, 13.787], [7.913, 6.742, 16.918], [0.065, 1.121, 17.391], [-0.193, 6.513, 18.084], [7.168, 9.275, 13.873], [7.162, 4.201, 16.793], [9.806, 0.784, 15.646], [3.738, 4.642, 19.712], [9.369, 8.176, 15.458], [8.987, 4.648, 19.711], [2.483, 8.14, 21.297], [-0.008, 9.732, 18.076], [6.893, 1.098, 15.329], [8.991, 8.14, 19.712], [4.386, 4.582, 15.942], [2.48, 1.14, 21.294], [6.258, 1.142, 19.909], [3.276, 0.587, 14.403], [-0.103, 9.89, 20.192], [5.148, 6.392, 20.196], [3.196, 5.042, 17.593], [3.959, 8.297, 17.243], [8.984, 1.146, 19.709], [1.013, 4.642, 19.907], [9.024, 9.894, 21.66], [9.022, 2.894, 21.662], [4.541, 9.615, 13.796], [9.026, 6.392, 21.668], [4.227, 1.792, 15.713], [7.828, 9.573, 17.177], [9.191, 8.24, 17.699], [6.079, 2.686, 16.182], [6.262, 4.643, 19.906], [1.913, 1.565, 17.321], [9.986, 2.904, 18.018], [5.135, 7.668, 15.759], [3.734, 1.141, 19.712], [6.585, 6.391, 21.725], [3.775, 9.893, 21.67], [2.062, 0.296, 12.536], [3.743, 1.021, 17.579], [7.729, 1.142, 21.294], [3.143, 9.883, 16.195], [3.775, 6.389, 21.665], [7.734, 8.141, 21.296], [1.018, 8.141, 19.906], [2.48, 4.639, 21.296], [6.581, 2.894, 21.723], [6.265, 8.14, 19.908], [5.144, 2.893, 20.196], [6.584, 9.89, 21.722], [8.247, 10.109, 15.383], [4.967, 2.668, 17.982], [5.146, 9.89, 20.197], [1.478, 4.416, 16.952], [4.871, 9.896, 18.112], [-0.105, 2.892, 20.193], [5.086, 6.328, 17.996], [7.732, 4.642, 21.295], [1.009, 1.141, 19.905], [6.138, 5.862, 16.357], [-0.103, 6.393, 20.196], [2.616, 6.849, 17.34], [4.333, 4.028, 13.842], [3.74, 8.147, 19.715], [3.771, 2.891, 21.664], [4.889, 1.631, 11.217], [4.489, 5.892, 11.549], [5.465, 7.616, 11.732], [7.269, 6.557, 14.53], [7.312, 3.48, 12.725], [6.08, 0.443, 13.452], [1.642, 1.936, 14.208], [4.842, 5.91, 13.575]]}, "run_times": ["melt and quench of 2 cells with the learned potential PET-MAD, 64 runs (152 atoms): 2,771 to 5,399 s each on 4 vCPUs (AMD EPYC, Intel Xeon).", "r²SCAN relaxation, 128 runs (152 atoms): 72 to 537 s each on 16 vCPUs (AMD EPYC, Intel Xeon).", "HSE06 single point, 4 runs (152 atoms): 340 to 747 s each on 16 vCPUs (AMD EPYC, Intel Xeon)."]}